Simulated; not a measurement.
{"formula": "Ag2AlBS4", "space_group": "I-4", "property": "point defect", "of": {"defect": "Mg on Al's site"}, "method": {"name": "HSE06 supercell at one k-point, with the atoms held where r²SCAN left them after a search in PBEsol, and corrected for its size", "program": "VASP 6.6.1, with our DFT code for the band gap and the permittivities, and pydefect 0.10.1 for the correction"}, "notes": ["Charges from +1 to −1 were calculated, in a supercell of 48 atoms whose images lie 10.0 Å apart. There, at one mean-value k-point, away from Γ, VASP relaxed seven defect structures with PBEsol, and then, with r²SCAN, the best at each charge that the defect held. A relaxation stops, often at its first step in the second functional, once it is predicted to gain under 4 meV more in the first or 8 meV in the second, and that gain is counted. One that runs out of steps may have up to 50 meV left. The size correction (after Kumagai and Oba) uses a static permittivity of 8.0 to 8.7 by axis.", "Only the nearest neighbours are listed, so longer bonds may be left out.", "The remaining notes are on the crystal's structure and ground state.", "r²SCAN puts Cu's and Ag's filled d levels too high, so such a compound's gap is typically 0.6 to 1.1 eV too narrow, and can close."], "caution": "Some of these results are doubtful; see the notes after them.", "structure": {"cell": {"a": 5.59, "c": 9.546}, "sites": [["Ag", "2a", 0, 0, 0], ["Ag", "2c", 0, 0.5, 0.25], ["Al", "2b", 0, 0, 0.5], ["B", "2d", 0, 0.5, 0.75], ["S", "8g", 0.1821, 0.2784, 0.6353]], "relaxed_in": "r²SCAN", "starting_structure": "a calculated one from the Alexandria database"}, "values": {"host_band_gap_eV": 3.23, "stable_charges": [0, -1], "transition_levels": [{"charges": "0/-1", "above_valence_band_eV": null, "below_conduction_band_eV": null}]}, "ground_state": {"method": "r²SCAN", "program": "our DFT code", "energy_above_hull_meV_per_atom": 28, "magnetic_order": "none"}, "notes_on_the_results": {"notes": ["VASP then ran HSE06 on two of the defect's structures and on the perfect cell, with the atoms held. Those are the states that were stable in r²SCAN or might become so, and the hybrid hasn't tested any other charge. The valence-band top is the perfect cell's highest level, moved by r²SCAN's step from its k-point to the true top, and the gap of 3.2 eV is HSE06's by our DFT code.", "A carrier is widely spread in the hybrid. In so small a cell its exchange with itself and the size correction then make its level too deep, so that isn't settled. In our tests such acceptors came out 0.15 to 0.35 eV deeper than measured.", "As the Fermi level rises through the gap, the defect's charge goes from 0 to −1. (0/−1) isn't settled, and came out 0.41 eV above the valence-band top and 2.82 eV below the conduction-band bottom. No positive state was found to be stable in the gap.", "Counting from the valence-band top, the study from r²SCAN's energies, in the same gap, has (0/−1) at 0.24 eV.", "At a charge of −1, it has 4 S at 2.39 Å, where Al had 4 S at 2.26 Å. At a charge of 0, with one unpaired electron, it has 4 S at 2.39 Å, where Al had 4 S at 2.26 Å.", "At a charge of 0 a carrier has a wide orbital, which in so small a cell gains up to 0.15 eV too much by exchange with itself, so it may be bound that much less.", "HSE06 often makes so wide a gap too narrow, by a few tenths of an eV or, in the widest, by over 2 eV, so levels may lie further from one edge or both than is given, and one just inside the true gap may be missed."], "on_the_method": {"known_error": "Only two deep acceptors' levels were checked, which were 0.06 and 0.13 eV deeper than measured."}}, "run_times": {"this_property": ["Our DFT code, r²SCAN single point (8 atoms, 4×4×4 k-mesh): 12 s on 4 vCPUs (AMD EPYC 7R43).", "Our DFT code, HSE06 single point with band energies (8 atoms, 4×4×4 k-mesh, bands at 1 k-point): 19 s on 16 vCPUs (Intel Xeon).", "Our DFT code, r²SCAN single point with band energies (8 atoms, 128 k-points, bands at 4 k-points): 8 s on 4 vCPUs (Intel Xeon Platinum 8488C).", "Our DFT code, r²SCAN DFPT Γ-point phonons, permittivity and Born charges with their ground state (8 atoms, 5×5×5 k-mesh, further k-points of its own for the field's response): 19 s on 16 vCPUs (AMD EPYC).", "pydefect, finite-size charge corrections, 8 runs: 2 to 3 s each on 4 vCPUs (AMD EPYC), summing to 22 s.", "Its runs, timed or not, include those on the perfect crystal, and the semilocal search for the defect's structures."]}}